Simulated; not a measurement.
{"formula": "WMo2Se2S4", "space_group": "P3m1", "property": "relaxed structure and formation energy", "method": {"name": "r²SCAN+rVV10", "program": "dft", "known_error": "On layered crystals in our tests, it missed measured formation enthalpies by 0.08 eV per atom and volumes by 1.9% on average. Its competing phases and elements may have used any of our builds. Put on one zero, their energies agreed within 0.13 meV per atom in nine of ten, but about one magnetic run in fifty ended in another state."}, "notes": ["The values with spin–orbit coupling rest on a further run, with no atom moved. All the others leave it out.", "The hull is built from a list of measured and predicted phases of these elements, in the same method. Most of those were relaxed by a learned potential and then loosely by DFT, which in a few left the potential's cell as it was.", "In our tests the cohesive energies of 22 transition metals missed by 0.4 eV per atom on average, and a compound carries its elements' errors in proportion.", "A label such as Mo1 counts that element's sites, in the structure's order.", "The formation energy is relative to bcc W, bcc Mo, trigonal Se and orthorhombic S₈."], "caution": "Some of these results are doubtful; see the notes after them.", "structure": {"cell": {"a": 3.212, "c": 19.619}, "sites": [["W", "1a", 0, 0, 0], ["Mo", "1a", 0, 0, 0.3461], ["Mo", "1b", "1/3", "2/3", 0.6725], ["Se", "1a", 0, 0, 0.5864], ["Se", "1a", 0, 0, 0.7587], ["S", "1b", "1/3", "2/3", 0.0789], ["S", "1b", "1/3", "2/3", 0.2674], ["S", "1b", "1/3", "2/3", 0.4248], ["S", "1b", "1/3", "2/3", 0.921]], "relaxed_in": "r²SCAN+rVV10", "before_relaxation": {"source": "a calculated one from the Alexandria database", "space_group": "P3m1", "cell": {"a": 3.232, "c": 22.633}, "sites": [["W", "1a", 0, 0, 0], ["Mo", "1a", 0, 0, 0.3496], ["Mo", "1b", "1/3", "2/3", 0.6735], ["Se", "1a", 0, 0, 0.598], ["Se", "1a", 0, 0, 0.7489], ["S", "1b", "1/3", "2/3", 0.0688], ["S", "1b", "1/3", "2/3", 0.281], ["S", "1b", "1/3", "2/3", 0.4181], ["S", "1b", "1/3", "2/3", 0.9312]]}}, "values": {"formation_energy_eV_per_atom": -0.868, "energy_above_hull_meV_per_atom": 20, "cohesive_energy_eV_per_atom": 5.1, "band_gap_eV": 0.81, "gap_is_direct": false, "least_direct_gap_eV": 0.94, "density_g_per_cm3": 6.27, "volume_Å3_per_atom": 19.48, "magnetic_order": "none", "formation_energy_with_spin_orbit_eV_per_atom": -0.858, "band_gap_with_spin_orbit_eV": 0.79, "least_direct_gap_with_spin_orbit_eV": 0.85, "dimensions_of_bonding": 2, "is_polar": true, "nearest_neighbours_Å": {"Mo–S": 2.41, "W–S": 2.42, "Mo–Se": 2.51}, "neighbours": {"W": "6 S at 2.42 Å and 6 W at 3.21 Å [WS₆ trigonal prism]", "Mo1": "6 S at 2.41 Å and 6 Mo at 3.21 Å [MoS₆ trigonal prism]", "Mo2": "6 Se at 2.51 Å and 6 Mo at 3.21 Å [MoSe₆ trigonal prism]", "Se1 and Se2": "3 Mo at 2.51 Å", "S1 and S4": "3 W at 2.42 Å", "S2 and S3": "3 Mo at 2.41 Å"}, "lowest_mixture_of_other_formulas": [{"formula": "Mo3Se4S2", "space_group": "Cmcm", "share_of_atoms": 0.5, "formation_energy_eV_per_atom": -0.834, "structure_is_from": "our own calculations"}, {"formula": "WS2", "space_group": "P6_3/mmc", "share_of_atoms": 0.333, "formation_energy_eV_per_atom": -0.916, "structure_is_from": "the Materials Project"}, {"formula": "MoS2", "space_group": "P6_3/mmc", "share_of_atoms": 0.167, "formation_energy_eV_per_atom": -0.991, "structure_is_from": "the Materials Project"}], "energy_above_that_mixture_meV_per_atom": 20}, "notes_on_the_results": {"notes": ["DFT reaches this structure both by itself and after a learned potential has taken the relaxation's first steps. No distortion of lower symmetry was looked for, except any that an order of spins or orbitals brings, so the crystal may be unstable against one.", "In a separate calculation of its elastic constants at 0 K, a strain lowered the structure's energy, so it came out mechanically unstable. These values are for it undistorted.", "Through its 6 S, W shares edges with 6 W. Through its 6 S, Mo1 shares edges with 6 Mo. Through its 6 Se, Mo2 shares edges with 6 Mo.", "The strongest bonds, judged by their lengths, form layers, and the shortest contact between those is Se–S at 3.67 Å.", "Another structure of this formula, one from the Materials Project in space group P3m1 too but with its atoms arranged differently, lies 15 meV per atom above the crystal.", "No moments survive from a start with parallel spins.", "The band gap is indirect, from A to K. The least direct gap lies at H.", "At its size, the gap in r²SCAN+rVV10 is typically 20 to 40% too narrow, by our tests, and can be under half the real one."]}, "run_times": {"relaxation_and_ground_state": ["The learned potential PET-MAD, first guess at the structure, which DFT may not use (9 atoms): 12 s on 4 vCPUs (AMD EPYC).", "r²SCAN+rVV10 single point, 3 runs (9 atoms): from 11 s (144 k-points) to 16 s (98 k-points, spin-polarised) on 4 vCPUs (AMD EPYC), summing to 41 s.", "r²SCAN+rVV10 relaxation, 4 runs (9 atoms): from 12 s (98 k-points, 2 steps) to 21 s (98 k-points, 7 steps) on 4 vCPUs (AMD EPYC), summing to 66 s.", "r²SCAN+rVV10 relaxation (9 atoms, 288 k-points, 2 steps): 10 s on 16 vCPUs (AMD EPYC).", "r²SCAN+rVV10 single point with band energies (9 atoms, 200 k-points, bands at 122 k-points): 12 s on 16 vCPUs (AMD EPYC).", "r²SCAN+rVV10 single point with band energies, 2 runs (9 atoms, 200 k-points): 13 s (bands at 9 k-points) and 20 s (bands at 50 k-points) on 4 vCPUs (AMD EPYC).", "r²SCAN+rVV10+SOC single point with band energies (9 atoms, 144 k-points, bands at 11 k-points): 11 s on 16 vCPUs (AMD EPYC).", "Together these used 19 vCPU-minutes."]}}